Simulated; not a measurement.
{"formula": "SnS2", "space_group": "P6_3mc", "property": "point defect", "of": {"defect": "interstitial S"}, "method": {"name": "HSE06 supercell at one k-point, with the atoms held where r²SCAN+rVV10 left them after a search in PBEsol, and corrected for its size", "program": "VASP 6.6.1, with our DFT code for the band gap and the permittivities, and pydefect 0.10.1 for the correction", "known_error": "This sort of defect wasn't checked systematically, but donors' levels deeper than 0.1 eV were 0.3 eV from measured ones on average, and anion vacancies' 0.5 eV."}, "notes": ["Charges from +4 to −2 were calculated, in a supercell of 54 atoms whose images lie 11.0 Å apart. There, at one mean-value k-point, away from Γ, VASP relaxed 26 defect structures with PBEsol, and then, with r²SCAN+rVV10, the best at each charge that the defect held. A relaxation stops, often at its first step in the second functional, once it is predicted to gain under 4 meV more in the first or 8 meV in the second, and that gain is counted. One that runs out of steps may have up to 50 meV left. The size correction (after Kumagai and Oba) uses a static permittivity of 5.5 to 16.8 by axis.", "The search stops at a charge of +4, though the defect has more electrons to lose. So a level may be missing where the Fermi level is low.", "Each charge's spin was chosen in PBEsol, at a k-point that splits degenerate levels, so a higher one may be the true one. Only its likeliest places were calculated, so a lower one may have been missed. Only the nearest neighbours are listed, so longer bonds may be left out.", "The remaining notes are on the crystal's structure and ground state.", "The gap in r²SCAN+rVV10 is typically 20 to 30% too narrow, by our tests."], "caution": "Some of these results are doubtful; see the notes after them.", "structure": {"cell": {"a": 3.661, "c": 11.943}, "sites": [["Sn", "2b", "1/3", "2/3", 0], ["S", "2a", 0, 0, 0.1227], ["S", "2b", "1/3", "2/3", 0.3774]], "relaxed_in": "r²SCAN+rVV10", "starting_structure": "a calculated one from the Materials Project"}, "values": {"host_band_gap_eV": 2.15, "stable_charges": [4, 3, 2, 0], "further_charges_may_be_stable": true, "transition_levels": [{"charges": "+4/+3", "above_valence_band_eV": 0.65, "below_conduction_band_eV": 1.5}, {"charges": "+3/+2", "above_valence_band_eV": 0.7, "below_conduction_band_eV": 1.45}, {"charges": "+2/0", "above_valence_band_eV": 1.13, "below_conduction_band_eV": 1.02}]}, "ground_state": {"method": "r²SCAN+rVV10", "program": "our DFT code", "energy_above_hull_meV_per_atom": 0, "magnetic_order": "none"}, "notes_on_the_results": {"notes": ["VASP then ran HSE06 on five of the defect's structures and on the perfect cell, with the atoms held. Those are the states that were stable in r²SCAN or might become so, and the hybrid hasn't tested any other charge. The valence-band top is the perfect cell's highest level, moved by r²SCAN's step from its k-point to the true top, and the gap of 2.2 eV is HSE06's by our DFT code. These values leave out spin–orbit coupling, which hardly changes the ground state's gap.", "As the Fermi level rises through the gap, the defect's charge goes from +4 to +3, then +2, then 0. (+4/+3) lies 0.65 eV above the valence-band top and 1.50 eV below the conduction-band bottom. (+3/+2) lies 0.70 eV above the valence-band top and 1.45 eV below the conduction-band bottom. (+2/0) lies 1.13 eV above the valence-band top and 1.02 eV below the conduction-band bottom. It takes more than one electron at once (negative U), and there the charge +1 lies 0.26 eV higher. No negative state was found to be stable in the gap.", "Counting from the valence-band top, the study from r²SCAN+rVV10's energies, in the same gap, has (+4/+3) at 0.61 eV; (+3/+2) at 0.80 eV; (+2/0) at 1.13 eV.", "At a charge of 0, it has 1 S at 1.98 Å, and one S atom has moved 1.1 Å away from it. At a charge of +2, it has 2 S at 2.05 to 2.08 Å, and one S atom has moved 0.9 Å off its site. At a charge of +3, with one unpaired electron and 41% of the atoms' spin on one S, it has 2 S at 2.02 Å. At a charge of +4, it has 3 S at 2.01 to 2.22 Å.", "At a charge of +4, HSE06 leaves a force of 0.8 eV/Å, net of any in the perfect cell, on an atom, so that state might gain up to some tenths of an eV by relaxing.", "The charge +3 is stable by only 0.02 eV, which is within this method's error, so it may not be stable at all."]}, "run_times": {"this_property": ["Our DFT code, r²SCAN single point, 2 runs (6 atoms): 9 s (98 k-points) and 13 s (400 k-points) on 4 vCPUs (Intel Xeon).", "Our DFT code, r²SCAN single point with band energies, 4 runs (6 atoms): from 7 s (192 k-points, bands at 4 k-points) to 19 s (98 k-points, bands at 64 k-points) on 4 vCPUs, summing to 45 s.", "Our DFT code, HSE06 single point with band energies (6 atoms, 98 k-points, bands at 4 k-points): 38 s on 16 vCPUs (AMD EPYC).", "Our DFT code, r²SCAN DFPT Γ-point phonons, permittivity and Born charges with their ground state (6 atoms, 192 k-points, further k-points of its own for the field's response): 18 s on 16 vCPUs (AMD EPYC).", "pydefect, finite-size charge corrections, 28 runs: 2 to 4 s each on 4 vCPUs (AMD EPYC), summing to 71 s.", "Its runs, timed or not, include those on the perfect crystal, and the semilocal search for the defect's structures."]}}